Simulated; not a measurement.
{"formula": "CsGeIBr2", "space_group": "P4/mmm", "property": "band gap", "method": {"name": "HSE06, without phonons or spin–orbit coupling, but for the values that name the coupling", "program": "dft", "known_error": "In our tests on 31 oxides and halides of Zn, Cd, Ga, In, Ge, Sn or Sb, HSE06's gap was nearly always narrower than the measured one, by 0.55 eV on average."}, "notes": ["The change that spin–orbit coupling makes to the gap is from HSE06 made self-consistent with it.", "If this is a halide perovskite, its gap with the coupling is far too narrow: in our tests by 0.5 eV with germanium, and in static cubic cells by 1.1 to 2.1 with tin and 1.5 with lead."], "structure": {"cell": {"a": 5.521, "c": 5.847}, "sites": [["Cs", "1a", 0, 0, 0], ["Ge", "1d", 0.5, 0.5, 0.5], ["I", "1c", 0.5, 0.5, 0], ["Br", "2e", 0, 0.5, 0.5]], "relaxed_in": "r²SCAN+rVV10", "starting_structure": "a calculated one from the Alexandria database"}, "values": {"band_gap_eV": 0.68, "gap_type": "direct", "valence_top_at": "A", "conduction_bottom_at": "A", "least_direct_gap_eV": 0.68, "band_gap_with_spin_orbit_eV": 0.58, "least_direct_gap_with_spin_orbit_eV": 0.58}, "ground_state": {"method": "r²SCAN+rVV10", "program": "dft", "energy_above_hull_meV_per_atom": 20, "band_gap_eV": 0.39, "band_gap_with_spin_orbit_eV": 0.31, "magnetic_order": "none"}, "notes_on_the_results": {"notes": ["The coupling changes the ground state's gap by at most a third, and on average narrows its direct gaps by under a third of the least one, so the bands are taken not to be inverted by it."]}, "run_times": {"this_property": ["HSE06 single point with band energies (5 atoms, 5×5×5 k-mesh, bands at 4 k-points): 12 s on 16 vCPUs (Intel Xeon).", "HSE06+SOC single point with band energies (5 atoms, 5×5×5 k-mesh, bands at 1 k-point): 75 s on 16 vCPUs (Intel Xeon).", "Together these used 23 vCPU-minutes."]}}